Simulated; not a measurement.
{"formula": "C10H17Cl5ORuS2", "space_group": "P-1", "property": "electric field gradients and quadrupole couplings", "method": {"name": "r²SCAN+rVV10", "program": "dft", "known_error": "In our tests on 74 crystals, 83 quadrupole couplings of various elements lay typically 10% from the measured ones, and within 25% four times in five, though small ones can be far off."}, "notes": ["The gradients are for atoms at rest. Vzz is the tensor's principal value of largest size. A coupling is the size of eQVzz/h, for the isotope's tabulated quadrupole moment Q (Stone, IAEA, INDC(NDS)-0833, 2021). A site's number counts its element's sites in the structure's order.", "Our tests had no ²H. Where water or a CH₃, NH₃ or NH₄ group turns, a measured coupling is an average, and can be far smaller.", "The remaining notes are on the crystal's structure and ground state.", "In a crystal of molecules, the gap in r²SCAN+rVV10 was typically 35 to 45% narrower than by G₀W₀ in our tests."], "caution": "Some of these results are doubtful; see the notes after them.", "values": {"sites": {"Ru": {"Vzz_1e21_V_per_m2": 3.24, "asymmetry": 0.89, "isotope": "101Ru", "quadrupole_coupling_size_MHz": 36.0, "highest_NQR_line_MHz": 9.69}, "H1": {"Vzz_1e21_V_per_m2": 2.71, "asymmetry": 0.03, "isotope": "2H", "quadrupole_coupling_size_MHz": 0.187, "highest_NQR_line_MHz": 0.142}, "H2": {"Vzz_1e21_V_per_m2": 2.67, "asymmetry": 0.04, "isotope": "2H", "quadrupole_coupling_size_MHz": 0.185, "highest_NQR_line_MHz": 0.14}, "H3": {"Vzz_1e21_V_per_m2": 2.79, "asymmetry": 0.03, "isotope": "2H", "quadrupole_coupling_size_MHz": 0.193, "highest_NQR_line_MHz": 0.146}, "H4": {"Vzz_1e21_V_per_m2": 2.76, "asymmetry": 0.02, "isotope": "2H", "quadrupole_coupling_size_MHz": 0.191, "highest_NQR_line_MHz": 0.144}, "H5": {"Vzz_1e21_V_per_m2": 2.78, "asymmetry": 0.02, "isotope": "2H", "quadrupole_coupling_size_MHz": 0.192, "highest_NQR_line_MHz": 0.145}, "H6": {"Vzz_1e21_V_per_m2": 2.46, "asymmetry": 0.03, "isotope": "2H", "quadrupole_coupling_size_MHz": 0.17, "highest_NQR_line_MHz": 0.129}, "H7": {"Vzz_1e21_V_per_m2": 2.77, "asymmetry": 0.01, "isotope": "2H", "quadrupole_coupling_size_MHz": 0.191, "highest_NQR_line_MHz": 0.144}, "H8": {"Vzz_1e21_V_per_m2": 2.66, "asymmetry": 0.01, "isotope": "2H", "quadrupole_coupling_size_MHz": 0.184, "highest_NQR_line_MHz": 0.139}, "H9": {"Vzz_1e21_V_per_m2": 2.7, "asymmetry": 0.01, "isotope": "2H", "quadrupole_coupling_size_MHz": 0.187, "highest_NQR_line_MHz": 0.141}, "H10": {"Vzz_1e21_V_per_m2": 2.71, "asymmetry": 0.03, "isotope": "2H", "quadrupole_coupling_size_MHz": 0.187, "highest_NQR_line_MHz": 0.142}, "H11": {"Vzz_1e21_V_per_m2": 2.7, "asymmetry": 0.03, "isotope": "2H", "quadrupole_coupling_size_MHz": 0.186, "highest_NQR_line_MHz": 0.141}, "H12": {"Vzz_1e21_V_per_m2": 2.76, "asymmetry": 0.02, "isotope": "2H", "quadrupole_coupling_size_MHz": 0.19, "highest_NQR_line_MHz": 0.144}, "H13": {"Vzz_1e21_V_per_m2": 2.75, "asymmetry": 0.04, "isotope": "2H", "quadrupole_coupling_size_MHz": 0.19, "highest_NQR_line_MHz": 0.144}, "H14": {"Vzz_1e21_V_per_m2": 2.78, "asymmetry": 0.02, "isotope": "2H", "quadrupole_coupling_size_MHz": 0.192, "highest_NQR_line_MHz": 0.145}, "H15": {"Vzz_1e21_V_per_m2": 2.79, "asymmetry": 0.02, "isotope": "2H", "quadrupole_coupling_size_MHz": 0.193, "highest_NQR_line_MHz": 0.146}, "H16": {"Vzz_1e21_V_per_m2": 2.74, "asymmetry": 0.02, "isotope": "2H", "quadrupole_coupling_size_MHz": 0.189, "highest_NQR_line_MHz": 0.143}, "H17": {"Vzz_1e21_V_per_m2": 2.74, "asymmetry": 0.0, "isotope": "2H", "quadrupole_coupling_size_MHz": 0.189, "highest_NQR_line_MHz": 0.142}, "C1": {"Vzz_1e21_V_per_m2": 3.64, "asymmetry": 0.2}, "C2": {"Vzz_1e21_V_per_m2": 3.34, "asymmetry": 0.28}, "C3": {"Vzz_1e21_V_per_m2": 1.14, "asymmetry": 0.79}, "C4": {"Vzz_1e21_V_per_m2": -5.99, "asymmetry": 0.02}, "C5": {"Vzz_1e21_V_per_m2": -4.47, "asymmetry": 0.02}, "C6": {"Vzz_1e21_V_per_m2": 0.99, "asymmetry": 0.66}, "C7": {"Vzz_1e21_V_per_m2": 3.47, "asymmetry": 0.19}, "C8": {"Vzz_1e21_V_per_m2": 1.21, "asymmetry": 0.82}, "C9": {"Vzz_1e21_V_per_m2": 1.12, "asymmetry": 0.88}, "C10": {"Vzz_1e21_V_per_m2": 2.98, "asymmetry": 0.14}, "O": {"Vzz_1e21_V_per_m2": 0.66, "asymmetry": 0.1, "isotope": "17O", "quadrupole_coupling_size_MHz": 0.408, "highest_NQR_line_MHz": 0.122}, "S1": {"Vzz_1e21_V_per_m2": -12.6, "asymmetry": 0.74, "isotope": "33S", "quadrupole_coupling_size_MHz": 21.1, "highest_NQR_line_MHz": 11.4}, "S2": {"Vzz_1e21_V_per_m2": -17.7, "asymmetry": 0.62, "isotope": "33S", "quadrupole_coupling_size_MHz": 29.7, "highest_NQR_line_MHz": 15.8}, "Cl1": {"Vzz_1e21_V_per_m2": 17.6, "asymmetry": 0.03, "Vzz_axis": "towards a neighbouring Ru", "isotope": "35Cl", "quadrupole_coupling_size_MHz": 34.8, "highest_NQR_line_MHz": 17.4}, "Cl2": {"Vzz_1e21_V_per_m2": 38.0, "asymmetry": 0.02, "Vzz_axis": "towards a neighbouring C", "isotope": "35Cl", "quadrupole_coupling_size_MHz": 75.0, "highest_NQR_line_MHz": 37.5}, "Cl3": {"Vzz_1e21_V_per_m2": 12.9, "asymmetry": 0.04, "Vzz_axis": "towards a neighbouring Ru", "isotope": "35Cl", "quadrupole_coupling_size_MHz": 25.5, "highest_NQR_line_MHz": 12.8}, "Cl4": {"Vzz_1e21_V_per_m2": 38.1, "asymmetry": 0.03, "Vzz_axis": "towards a neighbouring C", "isotope": "35Cl", "quadrupole_coupling_size_MHz": 75.3, "highest_NQR_line_MHz": 37.6}, "Cl5": {"Vzz_1e21_V_per_m2": 38.0, "asymmetry": 0.04, "Vzz_axis": "towards a neighbouring C", "isotope": "35Cl", "quadrupole_coupling_size_MHz": 75.1, "highest_NQR_line_MHz": 37.6}}}, "structure": {"cell": {"a": 8.663, "b": 9.349, "c": 11.181, "alpha": 74.92, "beta": 84.83, "gamma": 72.86}, "sites": [["Ru", "2i", 0.0737, 0.0667, 0.1139], ["H", "2i", 0.0136, 0.2711, 0.7469], ["H", "2i", 0.0197, 0.3693, 0.8637], ["H", "2i", 0.0503, 0.1349, 0.3771], ["H", "2i", 0.1454, 0.9748, 0.4979], ["H", "2i", 0.1997, 0.451, 0.2646], ["H", "2i", 0.2062, 0.6791, 0.6944], ["H", "2i", 0.2432, 0.2426, 0.4294], ["H", "2i", 0.261, 0.5033, 0.0402], ["H", "2i", 0.2792, 0.6001, 0.2791], ["H", "2i", 0.3209, 0.7444, 0.9288], ["H", "2i", 0.3354, 0.2158, 0.2199], ["H", "2i", 0.372, 0.0591, 0.4963], ["H", "2i", 0.3873, 0.7671, 0.0674], ["H", "2i", 0.4406, 0.4891, 0.1138], ["H", "2i", 0.4745, 0.9576, 0.1826], ["H", "2i", 0.5052, 0.878, 0.3432], ["H", "2i", 0.484, 0.8532, 0.6939], ["C", "2i", 0.0546, 0.6783, 0.1802], ["C", "2i", 0.1642, 0.0512, 0.4096], ["C", "2i", 0.2177, 0.5626, 0.2168], ["C", "2i", 0.2461, 0.1079, 0.0203], ["C", "2i", 0.2717, 0.5983, 0.64], ["C", "2i", 0.2973, 0.1265, 0.4158], ["C", "2i", 0.3053, 0.722, 0.0291], ["C", "2i", 0.3145, 0.5557, 0.0965], ["C", "2i", 0.4001, 0.1268, 0.2974], ["C", "2i", 0.4266, 0.9687, 0.274], ["O", "2i", 0.355, 0.1417, 0.9655], ["S", "2i", 0.0997, 0.8359, 0.0593], ["S", "2i", 0.2281, 0.9346, 0.2951], ["Cl", "2i", 0.0108, 0.3219, 0.147], ["Cl", "2i", 0.1336, 0.5892, 0.5361], ["Cl", "2i", 0.1574, 0.9751, 0.7512], ["Cl", "2i", 0.345, 0.4159, 0.7442], ["Cl", "2i", 0.4326, 0.6647, 0.5593]], "relaxed_in": "r²SCAN+rVV10", "starting_structure": "a measured one from the Crystallography Open Database"}, "ground_state": {"method": "r²SCAN+rVV10", "program": "dft", "energy_above_hull_meV_per_atom": 115, "magnetic_order": "none"}, "notes_on_the_results": {"notes": ["By Löwdin's projections, Cl2's p orbital along the axis of Vzz holds 1.24 electrons, and the two across it 1.94 each on average; Cl4's p orbital along the axis of Vzz holds 1.24 electrons, and the two across it 1.94 each on average; Cl5's p orbital along the axis of Vzz holds 1.24 electrons, and the two across it 1.94 each on average. These counts move charge from anions to cations, so they compare only between sites with like neighbours, and to about 0.03 electron. In our tests such counts followed large changes of a gradient, but not always those of about 10%.", "Where the asymmetry is near 1, Vzz's sign and axis say little."]}, "run_times": {"this_property": ["r²SCAN+rVV10 single point with electric field gradients (72 atoms, 60 k-points): 33 s on 16 vCPUs (AMD EPYC).", "r²SCAN+rVV10 single point (72 atoms, 60 k-points): 59 s on 16 vCPUs (Intel Xeon).", "Together these used 25 vCPU-minutes."]}}